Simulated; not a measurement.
{"formula": "K2AgAsO4", "space_group": "I-4", "property": "orbital make-up of the electronic states", "method": {"name": "r²SCAN, with Löwdin's projections of the states", "program": "our DFT code", "known_error": "In our tests on 61 crystals, our DFT code and VASP agreed within 0.05 eV on a centre and 1 point on a share nine times in ten, but another choice of orbitals often changes a share by 10 to 60% of itself, and typically moves a centre by 0.1 eV, or by 0.3 for an early metal's d and 0.7 for a metal's p."}, "notes": ["Our DFT code projects the states on free atoms' orbitals, made orthogonal by Löwdin's method, and our own script averages over energy, so counts and shares are approximate.", "A shell's centre is the mean energy of the middle 80% of its filled states, over all its element's atoms, and its marks are the means around their 10% and 90% points. Its count includes its share of the bonds, so a formally empty shell has one too.", "What a shell has below the lowest energy that is counted, as in the 2s bands of N, O and F, is left out, so its count can be short.", "Energies are from the valence-band top, and states are counted down to −12 eV, or −17 for K 3p and As 4s. A shell may have gaps between its marks, so its centre is a mean and needn't be a level. Weight in a distant band can pull a mark far out, and the centre too.", "The shares of the highest filled and the lowest empty state are means over any states that are degenerate with them. Those within 0.3 eV can differ, since a flatter band nearby can outweigh that state.", "The remaining notes are on the crystal's structure and ground state.", "r²SCAN puts Cu's and Ag's filled d levels too high, so such a compound's gap is typically 0.8 to 1.5 eV too narrow, and can close."], "caution": "Some of these results are doubtful; see the notes after them.", "structure": {"cell": {"a": 6.193, "c": 7.022}, "sites": [["K", "2a", 0, 0, 0], ["K", "2c", 0, 0.5, 0.25], ["Ag", "2b", 0, 0, 0.5], ["As", "2d", 0, 0.5, 0.75], ["O", "8g", 0.1414, 0.3232, 0.6129]], "relaxed_in": "r²SCAN", "starting_structure": "a calculated one from the Alexandria database"}, "values": {"filled_shells": {"K 3p": {"electrons_per_atom": 6.0, "centre_eV": -12.84, "lower_mark_eV": -13.2, "upper_mark_eV": -12.5}, "Ag 4d": {"electrons_per_atom": 9.9, "centre_eV": -1.83, "lower_mark_eV": -3.4, "upper_mark_eV": -0.5}, "As 4s": {"electrons_per_atom": 0.5, "centre_eV": -8.7, "lower_mark_eV": -8.8, "upper_mark_eV": -8.3}, "As 4p": {"electrons_per_atom": 1.2, "centre_eV": -5.19, "lower_mark_eV": -5.5, "upper_mark_eV": -3.3}, "O 2p": {"electrons_per_atom": 5.1, "centre_eV": -2.96, "lower_mark_eV": -5.8, "upper_mark_eV": -1.0}}, "shares_within_0.3_eV_of_the_valence_band_top_percent": {"Ag 4d": 53, "O 2p": 43, "As 4p": 1, "the rest": 4}, "shares_within_0.3_eV_of_the_conduction_band_bottom_percent": {"O 2p": 11, "As 4s": 4, "Ag 4d": 1, "the rest": 84}, "shares_of_the_highest_filled_state_percent": {"Ag 4d": 49, "O 2p": 47, "As 4s": 1, "the rest": 3}, "shares_of_the_lowest_empty_state_percent": {"O 2p": 9, "As 4s": 4, "Ag 4d": 1, "the rest": 86}}, "ground_state": {"method": "r²SCAN", "program": "our DFT code", "energy_above_hull_meV_per_atom": 23, "magnetic_order": "none"}, "notes_on_the_results": {"notes": ["The highest energy at which K 3p holds most of the states is −12.43 eV, and the next band begins 3.60 eV above that.", "The rest of the states lies in shells that aren't named, such as most elements' outer s, or in no orbital, as between the atoms. At the conduction-band bottom it is so large that the named shells are a poor description. Most metals' empty p shells aren't projected on, so their neighbours' counts and shares take in part of that weight."]}, "run_times": {"this_property": ["Our DFT code, r²SCAN single point with density of states (8 atoms, 6×6×6 k-mesh, 13×13×13 k-mesh for the density of states): 23 s on 16 vCPUs (Intel Xeon)."]}}